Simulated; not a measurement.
{"formula": "La2InAlO6", "space_group": "P2_1/c", "property": "electric field gradients and quadrupole couplings", "method": {"name": "r²SCAN", "program": "dft", "known_error": "In our tests on 74 crystals, 83 quadrupole couplings of various elements lay typically 10% from the measured ones, and within 25% four times in five, though small ones can be far off."}, "notes": ["The gradients are for atoms at rest. Vzz is the tensor's principal value of largest size. A coupling is the size of eQVzz/h, for the isotope's tabulated quadrupole moment Q (Stone, IAEA, INDC(NDS)-0833, 2021). A site's number counts its element's sites in the structure's order.", "Spin–orbit coupling is left out, which can move the gradients at and beside In. In our tests it moved some heavy elements' by next to nothing, and Bi's in Bi₂Se₃ by over half.", "The remaining notes are on the crystal's structure and ground state.", "The gap in r²SCAN is typically 20 to 30% too narrow, by our tests."], "structure": {"cell": {"a": 5.592, "b": 5.634, "c": 9.676, "beta": 124.88}, "sites": [["La", "4e", 0.2594, 0.0341, 0.7505], ["In", "2a", 0, 0, 0], ["Al", "2d", 0.5, 0, 0.5], ["O", "4e", 0.1815, 0.0205, 0.2649], ["O", "4e", 0.2727, 0.7001, 0.0436], ["O", "4e", 0.3483, 0.2266, 0.0463]], "relaxed_in": "r²SCAN", "starting_structure": "a calculated one from the Alexandria database"}, "values": {"sites": {"La": {"Vzz_1e21_V_per_m2": -12.3, "asymmetry": 0.24, "isotope": "139La", "quadrupole_coupling_size_MHz": 61.3, "highest_NQR_line_MHz": 13.1}, "In": {"Vzz_1e21_V_per_m2": 1.18, "asymmetry": 0.74, "isotope": "115In", "quadrupole_coupling_size_MHz": 21.9, "highest_NQR_line_MHz": 3.49}, "Al": {"Vzz_1e21_V_per_m2": -0.26, "asymmetry": 0.26, "Vzz_axis": "towards a neighbouring O", "isotope": "27Al", "quadrupole_coupling_size_MHz": 0.925, "highest_NQR_line_MHz": 0.274}, "O1": {"Vzz_1e21_V_per_m2": 4.18, "asymmetry": 0.25, "isotope": "17O", "quadrupole_coupling_size_MHz": 2.59, "highest_NQR_line_MHz": 0.766}, "O2": {"Vzz_1e21_V_per_m2": 3.97, "asymmetry": 0.44, "isotope": "17O", "quadrupole_coupling_size_MHz": 2.46, "highest_NQR_line_MHz": 0.713}, "O3": {"Vzz_1e21_V_per_m2": 4.01, "asymmetry": 0.47, "isotope": "17O", "quadrupole_coupling_size_MHz": 2.48, "highest_NQR_line_MHz": 0.716}}}, "ground_state": {"method": "r²SCAN", "program": "dft", "energy_above_hull_meV_per_atom": 37, "magnetic_order": "none"}, "notes_on_the_results": {"notes": ["By Löwdin's projections, Al's p orbital along the axis of Vzz holds 0.45 electrons, and the two across it 0.45 each on average. These counts move charge from anions to cations, so they compare only between sites with like neighbours, and to about 0.03 electron. In our tests an imbalance of under 0.2 electron followed the gradient poorly."]}, "run_times": {"this_property": ["r²SCAN single point with electric field gradients (20 atoms, 150 k-points): 10 s on 16 vCPUs (AMD EPYC).", "r²SCAN single point (20 atoms, 150 k-points): 15 s on 16 vCPUs (AMD EPYC).", "Together these used 6.7 vCPU-minutes."]}}